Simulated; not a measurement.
{"series": "Responses to fields and strains: AlN with n Zn on cation sites and n Ti on cation sites, in a cell of 48 formula units, as a film at -1% strain", "what_changes": "the number n", "about": "These values are gathered from the members' own records, and the series may have further members that aren't given here. A pair of members is compared in the methods that have both. The methods disagree on it if two put it in opposite orders, each by more than any stated margin, and it's otherwise too close to tell if one is within that margin. Signs are counted likewise. A percentage is null where the mean size is within the margin. Agreement between methods doesn't show that they're right.", "quantities": [{"quantity": "the wurtzite phase's static permittivity along c", "methods_and_checks": ["DFT, for one domain at 0 K, from structures that the learned potential PET-MAD proposed. Each functional has its own relaxations. Against measurements, the static permittivity of stress-free cells in r²SCAN+rVV10 had errors of −35 to +15% (9 values) in AlN and its alloys."], "members": [{"member": "n = 0 (Al48N48)", "r²SCAN+rVV10": 8.97, "r²SCAN": 9.0, "PBEsol": 9.59, "LDA": 9.34}, {"member": "n = 4 (Al40Zn4Ti4N48)", "r²SCAN+rVV10": 11.06, "r²SCAN": 11.1, "PBEsol": 11.85, "LDA": 11.57}, {"member": "n = 8 (Al32Zn8Ti8N48)", "r²SCAN+rVV10": 11.84, "r²SCAN": 11.9, "PBEsol": 12.76, "LDA": 12.46}], "agreement": {"margin": 0.05, "all methods": {"on_each_member's_sign": {"agree": 3, "disagree": 0}, "on_each_pair's_order": {"agree": 3, "disagree": 0}}, "r²SCAN against r²SCAN+rVV10": {"on_each_member's_sign": {"agree": 3, "disagree": 0}, "on_each_pair's_order": {"agree": 3, "disagree": 0}, "mean_difference": 0.0433, "mean_absolute_difference_as_percent_of_the_mean_size": 0.4, "mean_absolute_difference_in_changes_between_members_as_percent_of_their_mean_size": 1.0}, "PBEsol against r²SCAN+rVV10": {"on_each_member's_sign": {"agree": 3, "disagree": 0}, "on_each_pair's_order": {"agree": 3, "disagree": 0}, "mean_difference": 0.777, "mean_absolute_difference_as_percent_of_the_mean_size": 7.3, "mean_absolute_difference_in_changes_between_members_as_percent_of_their_mean_size": 10.5}, "LDA against r²SCAN+rVV10": {"on_each_member's_sign": {"agree": 3, "disagree": 0}, "on_each_pair's_order": {"agree": 3, "disagree": 0}, "mean_difference": 0.5, "mean_absolute_difference_as_percent_of_the_mean_size": 4.7, "mean_absolute_difference_in_changes_between_members_as_percent_of_their_mean_size": 8.7}}}, {"quantity": "the wurtzite phase's e33, in C/m²", "methods_and_checks": ["DFT, for one domain at 0 K, from structures that the learned potential PET-MAD proposed. Each functional has its own relaxations. Against measurements, the constants e of stress-free cells in r²SCAN+rVV10 had errors of −13 to +24% (14 values) in AlN and its alloys."], "members": [{"member": "n = 0 (Al48N48)", "r²SCAN+rVV10": 1.34, "r²SCAN": 1.29, "PBEsol": 1.4, "LDA": 1.46}, {"member": "n = 4 (Al40Zn4Ti4N48)", "r²SCAN+rVV10": 1.51, "r²SCAN": 1.45, "PBEsol": 1.59, "LDA": 1.67}, {"member": "n = 8 (Al32Zn8Ti8N48)", "r²SCAN+rVV10": 1.34, "r²SCAN": 1.27, "PBEsol": 1.42, "LDA": 1.52}], "agreement": {"margin": 0.015, "all methods": {"on_each_member's_sign": {"agree": 3, "disagree": 0}, "on_each_pair's_order": {"agree": 2, "disagree": 1}}, "r²SCAN against r²SCAN+rVV10": {"on_each_member's_sign": {"agree": 3, "disagree": 0}, "on_each_pair's_order": {"agree": 2, "disagree": 0, "too_close_to_tell": 1}, "mean_difference": -0.06, "mean_absolute_difference_as_percent_of_the_mean_size": 4.3, "mean_absolute_difference_in_changes_between_members_as_percent_of_their_mean_size": 11.8}, "PBEsol against r²SCAN+rVV10": {"on_each_member's_sign": {"agree": 3, "disagree": 0}, "on_each_pair's_order": {"agree": 2, "disagree": 0, "too_close_to_tell": 1}, "mean_difference": 0.0733, "mean_absolute_difference_as_percent_of_the_mean_size": 5.3, "mean_absolute_difference_in_changes_between_members_as_percent_of_their_mean_size": 11.8}, "LDA against r²SCAN+rVV10": {"on_each_member's_sign": {"agree": 3, "disagree": 0}, "on_each_pair's_order": {"agree": 2, "disagree": 0, "too_close_to_tell": 1}, "mean_difference": 0.153, "mean_absolute_difference_as_percent_of_the_mean_size": 11.0, "mean_absolute_difference_in_changes_between_members_as_percent_of_their_mean_size": 35.3}}}, {"quantity": "the wurtzite phase's d33 with its plane clamped, in pm/V", "methods_and_checks": ["DFT, for one domain at 0 K, from structures that the learned potential PET-MAD proposed. Each functional has its own relaxations. Against measurements, the constants d of stress-free cells in r²SCAN+rVV10 had errors of −22 to +28% (9 values) in AlN and its alloys."], "members": [{"member": "n = 0 (Al48N48)", "r²SCAN+rVV10": 3.23, "r²SCAN": 3.13, "PBEsol": 3.67, "LDA": 3.65}, {"member": "n = 4 (Al40Zn4Ti4N48)", "r²SCAN+rVV10": 4.19, "r²SCAN": 4.04, "PBEsol": 4.77, "LDA": 4.8}, {"member": "n = 8 (Al32Zn8Ti8N48)", "r²SCAN+rVV10": 4.13, "r²SCAN": 3.91, "PBEsol": 4.69, "LDA": 4.79}], "agreement": {"margin": 0.05, "all methods": {"on_each_member's_sign": {"agree": 3, "disagree": 0}, "on_each_pair's_order": {"agree": 2, "disagree": 0, "too_close_to_tell": 1}}, "r²SCAN against r²SCAN+rVV10": {"on_each_member's_sign": {"agree": 3, "disagree": 0}, "on_each_pair's_order": {"agree": 3, "disagree": 0}, "mean_difference": -0.157, "mean_absolute_difference_as_percent_of_the_mean_size": 4.1, "mean_absolute_difference_in_changes_between_members_as_percent_of_their_mean_size": 12.5}, "PBEsol against r²SCAN+rVV10": {"on_each_member's_sign": {"agree": 3, "disagree": 0}, "on_each_pair's_order": {"agree": 3, "disagree": 0}, "mean_difference": 0.527, "mean_absolute_difference_as_percent_of_the_mean_size": 13.7, "mean_absolute_difference_in_changes_between_members_as_percent_of_their_mean_size": 14.6}, "LDA against r²SCAN+rVV10": {"on_each_member's_sign": {"agree": 3, "disagree": 0}, "on_each_pair's_order": {"agree": 2, "disagree": 0, "too_close_to_tell": 1}, "mean_difference": 0.563, "mean_absolute_difference_as_percent_of_the_mean_size": 14.6, "mean_absolute_difference_in_changes_between_members_as_percent_of_their_mean_size": 25.0}}}, {"quantity": "the wurtzite phase's thickness coupling kt², in %", "methods_and_checks": ["DFT, for one domain at 0 K, from structures that the learned potential PET-MAD proposed. Each functional has its own relaxations. Against measurements, the coupling of stress-free cells in r²SCAN+rVV10 had errors of −4 to +94% (7 values) in AlN and its alloys."], "members": [{"member": "n = 0 (Al48N48)", "r²SCAN+rVV10": 5.2, "r²SCAN": 4.8, "PBEsol": 5.7, "LDA": 6.1}, {"member": "n = 4 (Al40Zn4Ti4N48)", "r²SCAN+rVV10": 6.1, "r²SCAN": 5.6, "PBEsol": 6.7, "LDA": 7.2}, {"member": "n = 8 (Al32Zn8Ti8N48)", "r²SCAN+rVV10": 5.0, "r²SCAN": 4.5, "PBEsol": 5.6, "LDA": 6.2}], "agreement": {"margin": 0.15, "all methods": {"on_each_member's_sign": {"agree": 3, "disagree": 0}, "on_each_pair's_order": {"agree": 2, "disagree": 0, "too_close_to_tell": 1}}, "r²SCAN against r²SCAN+rVV10": {"on_each_member's_sign": {"agree": 3, "disagree": 0}, "on_each_pair's_order": {"agree": 3, "disagree": 0}, "mean_difference": -0.467, "mean_absolute_difference_as_percent_of_the_mean_size": 8.6, "mean_absolute_difference_in_changes_between_members_as_percent_of_their_mean_size": 9.1}, "PBEsol against r²SCAN+rVV10": {"on_each_member's_sign": {"agree": 3, "disagree": 0}, "on_each_pair's_order": {"agree": 2, "disagree": 0, "too_close_to_tell": 1}, "mean_difference": 0.567, "mean_absolute_difference_as_percent_of_the_mean_size": 10.4, "mean_absolute_difference_in_changes_between_members_as_percent_of_their_mean_size": 9.1}, "LDA against r²SCAN+rVV10": {"on_each_member's_sign": {"agree": 3, "disagree": 0}, "on_each_pair's_order": {"agree": 2, "disagree": 0, "too_close_to_tell": 1}, "mean_difference": 1.07, "mean_absolute_difference_as_percent_of_the_mean_size": 19.6, "mean_absolute_difference_in_changes_between_members_as_percent_of_their_mean_size": 27.3}}}, {"quantity": "the wurtzite phase's C33, in GPa", "methods_and_checks": ["DFT, for one domain at 0 K, from structures that the learned potential PET-MAD proposed. Each functional has its own relaxations. Against measurements, the stiffness of stress-free cells in r²SCAN+rVV10 had errors of −16 to +14% (19 values) in AlN and its alloys."], "members": [{"member": "n = 0 (Al48N48)", "r²SCAN+rVV10": 414.0, "r²SCAN": 413.0, "PBEsol": 383.0, "LDA": 401.0}, {"member": "n = 4 (Al40Zn4Ti4N48)", "r²SCAN+rVV10": 359.0, "r²SCAN": 359.0, "PBEsol": 332.0, "LDA": 348.0}, {"member": "n = 8 (Al32Zn8Ti8N48)", "r²SCAN+rVV10": 326.0, "r²SCAN": 325.0, "PBEsol": 303.0, "LDA": 316.0}], "agreement": {"margin": 1.5, "all methods": {"on_each_member's_sign": {"agree": 3, "disagree": 0}, "on_each_pair's_order": {"agree": 3, "disagree": 0}}, "r²SCAN against r²SCAN+rVV10": {"on_each_member's_sign": {"agree": 3, "disagree": 0}, "on_each_pair's_order": {"agree": 3, "disagree": 0}, "mean_difference": -0.667, "mean_absolute_difference_as_percent_of_the_mean_size": 0.2, "mean_absolute_difference_in_changes_between_members_as_percent_of_their_mean_size": 1.1}, "PBEsol against r²SCAN+rVV10": {"on_each_member's_sign": {"agree": 3, "disagree": 0}, "on_each_pair's_order": {"agree": 3, "disagree": 0}, "mean_difference": -27.0, "mean_absolute_difference_as_percent_of_the_mean_size": 7.4, "mean_absolute_difference_in_changes_between_members_as_percent_of_their_mean_size": 9.1}, "LDA against r²SCAN+rVV10": {"on_each_member's_sign": {"agree": 3, "disagree": 0}, "on_each_pair's_order": {"agree": 3, "disagree": 0}, "mean_difference": -11.3, "mean_absolute_difference_as_percent_of_the_mean_size": 3.1, "mean_absolute_difference_in_changes_between_members_as_percent_of_their_mean_size": 3.4}}}]}